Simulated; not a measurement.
{"film": "amorphous Al₃O₃N", "guest": "V", "charge": "+2", "method": "Plane-wave PAW DFT in our DFT code, at Γ, in fixed periodic cells with one added atom of the guest. Many starts were proposed by a learned potential, and r²SCAN found every structure here, with a cutoff of 330 eV, coarse grids and a held total spin. Energies are single points at those structures, with a free spin and the program's search for lower electronic states, in r²SCAN, r²SCAN+rVV10 and PBEsol at 570 eV, and in HSE06 and DD-PBE0 at 510 eV. (The cutoffs are smooth, and the program's warnings quote their upper ends, 10% higher.) Another method may prefer another site, spin or path than r²SCAN's. DD-PBE0 is PBE0 with 1/ε∞ of exact exchange, here 0.31. A full shell with a wide gap was tested for a magnetic state only in r²SCAN. There is no spin–orbit coupling, and no thermal or zero-point term. A cell's highest filled and lowest empty Kohn–Sham levels are given where they lie at the guest, shifted for its images, which can put them outside the gap.", "cells": "The film is modelled by 6 periodic cells, with no surface, which were chosen from 12 for a low energy and a wide gap. First the learned potential PET-MAD-S 1.6 quenched them from the melt at a median rate of about 60 K/ps, with springs to keep hot anions from pairing. r²SCAN, in an earlier build of our DFT code, then aged each by keeping whichever of over 100 local disturbances lowered it, and r²SCAN+rVV10 relaxed it to zero stress. This record uses 2 of them.", "check_against_measurements": "This film and charge haven't been checked. In the method's main check, which it missed, singly charged ions' barriers in SiO₂ and As₂Se₃ were about a quarter too low. Six looser comparisons were from 56% too low to 31% too high, and four disputed or doubtful measurements were missed by factors of 2 to 9.", "known_errors": "Cells' barriers scatter by a median 21% of their mean. A missed chain leaves a barrier too high, and a missed site too low. Searched twice as hard from another seed, 11 barriers under 2.8 eV moved by a mean of 7% (37% at worst). Higher ones are usually too high: 11 moved by a mean of 12% (39% at worst), mostly downwards. The RPA, at r²SCAN's structures, differed from 113 full shells' barriers by a mean of 4%, and VASP's r²SCAN from 14 barriers by 1%. In cells four times as large, 9 barriers at charge +1 moved by a mean of 1.4%, and 3 other saddles weren't found again. Real films have rarer and deeper traps, and other defects, than a few small cells do.", "film_alone": {"atoms_in_a_cell": {"Al": 48, "N": 16, "O": 48}, "density_g_per_cm3": 3.19, "r²SCAN_permittivity_at_Γ_as_a_median_of_three_cells": {"static": 8.93, "optical": 3.19}, "gap_at_Γ_eV": {"r²SCAN": 3.8, "r²SCAN+rVV10": 3.74, "PBEsol": 3.14, "HSE06": 4.7, "DD-PBE0": 5.99}}, "definitions": "A cell's barrier is the highest top on the lowest chain of hops found that takes the guest from its lowest site to a site at least 10 Å away, and counts from the lowest site. The search, in r²SCAN, pulled the guest from the low sites in many directions, ran elastic bands between some of them, converged the saddles that mattered, and relaxed to both sides of each. The other methods were run only at the first site and r²SCAN's one or two highest tops, so they can miss their own highest. It's that atom's own barrier, with no field and no other defect. The charge is the whole cell's, and the barrier has no correction for its images. The film's strain energy is that of its atoms as they stand, with the guest taken away, over the untouched film. Its lasting change compares the last site with the first, each emptied and relaxed. Two of the film's atoms count as bonded up to 0.33 Å over their covalent radii's sum, unless both are Si, Ge, B or P and they share two or more N, O or C neighbours. A bond is listed as broken or made only if their distance also changes by over 0.5 Å, and a metal's contacts with metals, Si or Ge aren't listed.", "this_charge's_mean_energy_over_the_stablest_at_mid-gap_eV": {"r²SCAN": 1.03, "HSE06": 0.99}, "methods_spread_percent_of_r²SCAN's": 7, "methods_agree_on_the_cells'_order": true, "by_cell": {"cell 1": {"search": "8 paths that a learned potential proposed, 240 pulls and 13 bands met 140 sites and 52 converged saddles, in 9,560 force calls, of which the last 5,043 gained little or nothing.", "r²SCAN": {"lowest_site": {"film's_bonds_changed": {"broken": {"Al–O": 4, "Al–N": 1}, "made": {"Al–O": 4, "Al–N": 1}}, "neighbours_Å": "O 2.07, O 2.12, N 2.23, N 2.29, O 2.31", "guest's_Bader_charge_e": 1.44, "cell's_moment_μB": 3.0, "guest's_Hirshfeld_moment_μB": 2.58, "highest_filled_level": {"over_the_film's_valence_edge_eV": 0.6, "share_on_the_guest": 0.8}, "lowest_empty_level": {"over_the_film's_valence_edge_eV": 2.46, "share_on_the_guest": 0.7}, "film's_strain_energy_eV": 1.48, "atoms_within_3.6_Å_of_the_guest_xyz": "O 0.21 -1.89 -0.80; O -0.75 -0.31 1.95; N -1.02 0.63 -1.88; N 1.90 0.41 1.22; O 0.15 2.31 -0.01; Al 0.47 1.90 -1.91; Al 2.83 -0.01 -0.42; Al 1.85 2.16 0.46; Al 0.67 0.62 2.81; N 2.21 1.49 -1.28; Al -2.35 1.59 -0.86; O -2.20 1.83 0.89; Al -2.35 0.57 2.12; Al -0.92 -1.02 -2.94; Al -1.26 -2.90 -0.81; Al -1.02 -2.17 2.32; Al -0.88 2.96 1.30; Al 1.47 -2.29 -1.97; O 0.74 -2.56 2.24; N -2.05 -2.72 0.84; O 2.89 -1.48 -1.39"}, "highest_top": {"distance_from_the_lowest_site_Å": 5.8, "film's_bonds_changed_since_then": {"broken": {"Al–O": 8, "Al–N": 2}, "made": {"Al–O": 9, "Al–N": 1}}, "neighbours_Å": "O 1.96, N 2.03, N 2.24, O 2.40, O 2.53, Al 2.58, O 2.70", "guest's_Bader_charge_e": 1.39, "cell's_moment_μB": 3.0, "guest's_Hirshfeld_moment_μB": 2.51, "highest_filled_level": {"over_the_film's_valence_edge_eV": 1.15, "share_on_the_guest": 0.71}, "lowest_empty_level": {"over_the_film's_valence_edge_eV": 2.43, "share_on_the_guest": 0.68}, "film's_strain_energy_eV": 5.35, "atoms_within_3.6_Å_of_the_guest_xyz": "O -0.45 0.75 -1.76; N 0.08 -0.69 1.90; N -0.98 1.90 0.66; O 2.05 -1.25 0.15; O -1.02 -2.23 -0.61; Al -0.32 1.06 2.29; Al 0.76 -2.42 -0.46; O -2.62 -0.08 -0.65; Al -2.00 1.64 -1.03; Al 1.85 -1.34 2.01; Al -2.18 -1.43 -1.95; O 2.96 1.15 -1.09; Al 0.56 1.33 -3.06; Al -0.29 3.42 -0.16; Al -0.92 -1.84 2.90"}, "hops": [{"top_eV": 3.1, "neighbours_at_the_top_Å": "O 1.90, N 2.06, O 2.16, O 2.49", "next_site_eV": 1.95, "neighbours_there_Å": "O 2.02, O 2.07, O 2.11, N 2.21, O 2.40, N 2.82", "guest_moves_Å": 5.9, "film's_largest_move_Å": 2.3, "lesser_sites_passed": 14}, {"neighbours_at_the_top_Å": "O 1.96, N 2.03, N 2.24, O 2.40, O 2.53, Al 2.58, O 2.70", "next_site_eV": 1.85, "neighbours_there_Å": "O 2.00, N 2.01, O 2.01, O 2.11, N 2.23", "guest_moves_Å": 2.5, "film's_largest_move_Å": 2.1, "lesser_sites_passed": 1}, {"top_eV": 3.07, "neighbours_at_the_top_Å": "O 2.00, O 2.06, N 2.08, O 2.19, O 2.65, N 2.81", "next_site_eV": 1.48, "neighbours_there_Å": "O 2.06, O 2.06, O 2.11, O 2.12, O 2.14, N 2.31, Al 2.47", "guest_moves_Å": 2.1, "film's_largest_move_Å": 2.0, "lesser_sites_passed": 1}, {"top_eV": 2.97, "neighbours_at_the_top_Å": "O 2.07, O 2.09, O 2.13, O 2.17, O 2.18, N 2.31, Al 2.50", "next_site_eV": 0.17, "neighbours_there_Å": "N 1.98, O 2.01, O 2.10, O 2.18, O 2.23, O 2.36, Al 2.46", "guest_moves_Å": 1.5, "film's_largest_move_Å": 1.9, "lesser_sites_passed": 6}, {"top_eV": 1.71, "neighbours_at_the_top_Å": "O 1.96, N 2.03, O 2.12, N 2.23, O 2.63, Al 2.69", "next_site_eV": 0.37, "neighbours_there_Å": "O 2.02, O 2.03, N 2.03, O 2.16, N 2.30, O 2.43, Al 2.62", "guest_moves_Å": 3.3, "film's_largest_move_Å": 0.7, "lesser_sites_passed": 3}, {"top_eV": 2.4, "neighbours_at_the_top_Å": "O 2.02, N 2.11, O 2.17, N 2.20, N 2.23, Al 2.53, Al 2.54", "next_site_eV": 1.93, "neighbours_there_Å": "O 2.01, N 2.11, O 2.16, N 2.21, N 2.23, Al 2.46, O 2.52, Al 2.55", "guest_moves_Å": 3.7, "film's_largest_move_Å": 1.4, "lesser_sites_passed": 8}], "film's_bonds_changed_at_the_end": {"broken": {"Al–O": 5, "Al–N": 2}, "made": {"Al–O": 6}}, "lasting_change_in_the_film_eV": 0.59}}, "cell 2": {"search": "4 paths that a learned potential proposed, 288 pulls and 13 bands met 126 sites and 33 converged saddles, in 9,754 force calls, of which the last 5,510 gained little or nothing.", "r²SCAN": {"lowest_site": {"film's_bonds_changed": "none", "neighbours_Å": "O 2.10, O 2.13, O 2.22, O 2.22, N 2.27, N 2.82", "guest's_Bader_charge_e": 1.44, "cell's_moment_μB": 3.0, "guest's_Hirshfeld_moment_μB": 2.58, "highest_filled_level": {"over_the_film's_valence_edge_eV": 0.68, "share_on_the_guest": 0.8}, "lowest_empty_level": {"over_the_film's_valence_edge_eV": 2.81, "share_on_the_guest": 0.42}, "film's_strain_energy_eV": 2.18, "atoms_within_3.6_Å_of_the_guest_xyz": "O 0.30 -1.23 1.67; O -1.88 -0.96 0.33; O -0.65 1.60 1.39; O 1.71 1.42 0.04; N 0.54 0.70 -2.09; Al -1.42 -1.24 2.07; N 1.55 -2.17 -0.90; Al 1.73 -0.72 -2.12; Al -0.94 1.83 -1.96; Al 0.59 2.70 0.67; Al 1.78 -1.99 1.08; O 1.60 1.17 2.49; Al 2.84 0.85 1.27; N -0.73 3.11 -0.64; O -2.38 0.78 -2.08; Al 2.14 1.81 -1.75; Al -1.98 2.61 0.72; Al -0.14 1.25 3.18; Al -2.50 -2.38 -0.57; O -1.61 0.16 3.13"}, "highest_top": {"distance_from_the_lowest_site_Å": 6.6, "film's_bonds_changed_since_then": {"broken": {"Al–O": 3}, "made": {"Al–O": 2}}, "neighbours_Å": "O 2.03, O 2.04, O 2.08, O 2.20, N 2.22, Al 2.39, O 2.69", "guest's_Bader_charge_e": 1.41, "cell's_moment_μB": 3.0, "guest's_Hirshfeld_moment_μB": 2.49, "highest_filled_level": {"over_the_film's_valence_edge_eV": 1.6, "share_on_the_guest": 0.81}, "film's_strain_energy_eV": 4.74, "atoms_within_3.6_Å_of_the_guest_xyz": "O -1.41 1.28 -0.70; O -0.08 0.81 1.87; O 1.79 -0.59 0.89; O 1.03 0.96 -1.69; N 0.10 -1.57 -1.56; Al 1.69 -1.61 -0.52; Al -1.15 2.03 0.92; Al -0.12 0.04 -2.58; O -2.28 -1.43 0.19; Al 1.69 0.58 2.22; Al -1.47 -2.47 -1.04; O 0.24 3.11 0.78; O -0.54 -2.94 1.56; Al -2.09 -2.07 1.79"}, "hops": [{"top_eV": 2.49, "neighbours_at_the_top_Å": "O 1.92, O 1.95, O 2.04, O 2.08, Al 2.52, N 2.68", "next_site_eV": 0.48, "neighbours_there_Å": "O 2.08, O 2.17, O 2.20, N 2.29, O 2.31, O 2.43", "guest_moves_Å": 4.2, "film's_largest_move_Å": 1.3, "lesser_sites_passed": 7}, {"top_eV": 2.87, "neighbours_at_the_top_Å": "O 2.03, O 2.04, O 2.08, O 2.20, N 2.22, Al 2.39, O 2.69", "next_site_eV": 0.72, "neighbours_there_Å": "O 2.03, O 2.04, O 2.09, O 2.14, O 2.18, N 2.59", "guest_moves_Å": 3.9, "film's_largest_move_Å": 1.1, "lesser_sites_passed": 3}, {"top_eV": 1.81, "neighbours_at_the_top_Å": "O 2.00, O 2.03, O 2.05, O 2.08, O 2.25", "next_site_eV": 1.09, "neighbours_there_Å": "O 2.02, O 2.06, O 2.10, O 2.10, O 2.20", "guest_moves_Å": 0.8, "film's_largest_move_Å": 1.3, "lesser_sites_passed": 2}, {"top_eV": 1.49, "neighbours_at_the_top_Å": "O 2.04, O 2.08, O 2.09, O 2.26, O 2.44, O 2.54", "next_site_eV": 0.57, "neighbours_there_Å": "O 1.98, O 2.01, O 2.13, O 2.14, O 2.49", "guest_moves_Å": 1.8, "film's_largest_move_Å": 1.0, "lesser_sites_passed": 1}, {"top_eV": 1.74, "neighbours_at_the_top_Å": "O 1.94, O 1.95, O 2.10, O 2.19", "next_site_eV": 0.31, "neighbours_there_Å": "O 2.01, O 2.01, O 2.08, N 2.18, O 2.27", "guest_moves_Å": 2.9, "film's_largest_move_Å": 0.9, "lesser_sites_passed": 1}, {"top_eV": 1.49, "neighbours_at_the_top_Å": "O 2.07, O 2.08, N 2.21, O 2.39, O 2.56, O 2.79", "next_site_eV": 1.3, "neighbours_there_Å": "O 2.08, O 2.17, N 2.19, O 2.21, O 2.23", "guest_moves_Å": 2.2, "film's_largest_move_Å": 0.4, "lesser_sites_passed": 1}], "film's_bonds_changed_at_the_end": {"broken": {"Al–O": 3}, "made": {"Al–O": 2}}, "lasting_change_in_the_film_eV": 0.97}}}, "doubts": ["Some of these results are doubtful; see the notes after them."], "notes_on_the_results": {"doubts": ["In cell 2 the guest leaves the film damaged, so a lower way probably exists, which may be a collective one.", "In cell 2 a clearly lower chain goes 9.5 Å, so the barrier depends much on the distance that is asked."]}, "run_times": ["further relaxations at one charge, in r²SCAN at the searches' cutoff, in our DFT code, 2 runs (113 atoms): 100 to 110 s each on one H100.", "a stretch of the search for hops, in r²SCAN at the searches' cutoff, in our DFT code, 4 runs (113 atoms): 718 to 1,352 s each on one H100.", "searches for saddles and their ends with a learned potential, and not DFT, 4 runs (113 atoms): 487 to 611 s each on one shared H100.", "saddles from proposed paths, in r²SCAN at the searches' cutoff, in our DFT code, 2 runs (113 atoms): 141 to 270 s each on one H100.", "bands that could complete a lower chain, in r²SCAN at the searches' cutoff, in our DFT code, 2 runs (113 atoms): 70 to 74 s each on one H100.", "single points in r²SCAN, with the search for lower states, in our DFT code, 8 runs (112 to 113 atoms): 40 to 604 s each on 8 vCPUs (AMD EPYC 9755).", "single points in r²SCAN, then r²SCAN+rVV10, then PBEsol, with the search for lower states, in our DFT code, 5 runs (113 atoms): 190 to 288 s each on 8 vCPUs (AMD EPYC 9755).", "single points in HSE06, then DD-PBE0, with the search for lower states, in our DFT code, 5 runs (113 atoms): 28 to 41 s each on one H100.", "relaxations of the film with the guest taken out, in r²SCAN at the searches' cutoff, in our DFT code, 2 runs (112 atoms): 107 to 291 s each on 4 vCPUs (AMD EPYC 9755)."]}